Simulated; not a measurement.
{"formula": "SmCo3Ga2", "space_group": "P6/mmm", "property": "altermagnetism and spin splitting", "method": {"name": "r²SCAN", "program": "our DFT code", "known_error": "Its classing of a given order agreed with a second analysis for all 137 antiferromagnets in our tests, so it is as sure as the calculated order and structure."}, "notes": ["The class leaves out the moments of the 4f electrons that are held in the core, and so holds only while those have no order of their own.", "The remaining notes are on the crystal's structure and ground state.", "Sm is calculated as trivalent, with its 4f electrons held in the core, so their moment and levels are left out. Its PAW file is pslibrary's, regenerated with an added f projector that was set by agreement with VASP.", "r²SCAN puts the magnetic metals Cr, Fe and Co too low in energy beside many of their compounds, so one that has been made can seem unstable, most of all where that element is among its competing phases.", "r²SCAN can give a metal moments that are too large, or that the real one lacks, and can choose the wrong order."], "structure": {"cell": {"a": 8.85, "c": 4.004}, "sites": [["Sm", "1a", 0, 0, 0], ["Sm", "2d", "1/3", "2/3", 0.5], ["Co", "3f", 0.5, 0, 0], ["Co", "6l", 0.184, 0.368, 0], ["Ga", "6k", 0.307, 0, 0.5]], "relaxed_in": "r²SCAN", "starting_structure": "a calculated one from the Materials Project"}, "values": {"is_altermagnet_without_4f_moments": false, "largest_spin_moment_within_a_sphere_without_4f_moments_μB": 1.85}, "ground_state": {"method": "r²SCAN", "program": "our DFT code", "energy_above_hull_meV_per_atom": 113, "magnetic_order_without_4f_moments": "antiferromagnetic"}, "notes_on_the_results": {"notes": ["In the calculated order, spins are parallel out to 3.97 Å, and opposed in all of the Co1–Co1 pairs at 4.00 Å and in all of the Co2–Co2 pairs at 4.00 Å. An element's sites are numbered as they come in the structure. The real crystal's pattern can be another.", "It isn't an altermagnet, since a translation takes one spin's atoms to the other's, which makes the two spins' bands the same at every k-point. None of the orders that were searched is one.", "The remaining notes are on the crystal's structure and ground state.", "Another structure of this formula, one built by analogy with a form of CeCo₃Ga₂, in space group P-62m, lies 20 meV per atom below the crystal."]}}